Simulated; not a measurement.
{"formula": "ZnIn14Ga", "space_group": "Cmmm", "property": "optical response and colour of a metal", "method": {"name": "r²SCAN", "program": "dft", "known_error": "In our tests on 21 metals, its reflectance near 633 nm missed the measured one by 4 percentage points in the median, but by 19 to 28 in copper, TiN and AuAl₂, and in an earlier test by 38 in VN."}, "notes": ["The spectrum is that of independent particles, without local fields or spin–orbit coupling. The free electrons' damping isn't calculated, but taken as 0.1 eV. The transitions between bands are smeared by 0.1 eV, and their lifetimes, which would smooth peaks and dips, are left out.", "A reflectance is a flat surface's at normal incidence, and the colour is that of its mirror reflection in daylight. They and ε are means over polarisations. The film is free-standing and has that mean ε, and the sunlight is AM1.5G. The sphere is far smaller than the wavelength, and a value for a range is a mean over photon energy.", "The lowest plasmon is taken as the first energy at which ε₁ rises through zero with an ε₂ under 2, or under 5 if that zero is sharp. The strongest peak of energy loss can lie far higher. Over 8 eV ε₁ often grazes zero, so the plasmon can be many eV wide, and another zero could have counted. Its energy hasn't been tested against measurement."], "values": {"unscreened_plasma_energy_of_free_electrons_eV": 9.28, "least_unscreened_plasma_energy_over_polarisations_eV": 8.89, "polarisation_of_plasmon_and_onset": "none, as they are those of the mean ε", "lowest_plasmon_eV": 11.2, "interband_onset_eV": null, "reflectance_percent": {"450 nm": 91, "550 nm": 90, "633 nm": 90, "650 nm": 90}, "permittivity_at_633_nm": {"ε1": -43, "ε2": 16}, "interband_ε2": {"0.5 eV": 80, "0.75 eV": 50, "1 eV": 36, "1.25 eV": 36, "1.5 eV": 37, "2 eV": 14, "3 eV": 4.1, "5 eV": 0.86}, "plasmonic_quality_−ε1/ε2_at_633_nm": 2.7, "colour_CIELAB": {"L*": 96, "a*": 0, "b*": 0, "C*": 0}, "sunlight_absorbed_by_an_opaque_piece_percent": 9, "daylight_through_a_10_nm_film_percent": 14, "width_of_hyperbolic_range_eV": 0.0, "absorption_of_a_small_sphere_in_water_um2_per_um3": {"400 to 700 nm": 3.3, "700 to 1350 nm": 1.0}, "mean_interband_ε2_from_800_to_2500_nm": 44}, "structure": {"cell": {"a": 9.08, "b": 9.718, "c": 9.088}, "sites": [["Zn", "2a", 0, 0, 0], ["In", "2c", 0.5, 0, 0.5], ["In", "2d", 0, 0, 0.5], ["In", "4e", 0.25, 0.25, 0], ["In", "4f", 0.25, 0.25, 0.5], ["In", "8n", 0, 0.2546, 0.2424], ["In", "8o", 0.2421, 0, 0.2344], ["Ga", "2b", 0.5, 0, 0]], "relaxed_in": "r²SCAN", "starting_structure": "a calculated one from the Alexandria database"}, "ground_state": {"method": "r²SCAN", "program": "dft", "energy_above_hull_meV_per_atom": 58, "magnetic_order": "none"}, "notes_on_the_results": {"notes": ["The free electrons' plasma energy is 9.28 eV (9.2 along a, 9.7 along b and 8.9 along c). With the transitions between bands, the lowest plasmon lies at 11.20 eV, where the mean ε₁ rises through zero and ε₂, with the free electrons' part, is 0.09.", "The mean ε₂ of the transitions between bands is already over 1 at 0.3 eV, the lowest energy that is looked at, so no onset is given. But it falls under 1 higher up. Counting only energies below 5 eV, it stays there longest from 4.76 eV, and that stretch lasts up to 20 eV, as far as is looked. A clear window, in which it stays under 1 just above the plasmon, is looked for only where the plasmon lies under 5 eV.", "The absorption of a small sphere of it in water has no strong, clear peak between 0.5 and 5 eV, but rises to 65 μm² per μm³ by 5 eV. The sphere's plasmon needs ε₁ near −3.5 and a small ε₂."]}, "run_times": {"this_property": ["r²SCAN single point with independent-particle optics (16 atoms, 150 k-points, 75-point k-mesh for the optics, 219 bands, k·p interpolation between the k-points): 8.0 min on 4 vCPUs (Intel Xeon)."]}}